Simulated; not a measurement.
{"material": "amorphous Nb₅₈Ti₂₇Ga₁₅ oxide", "nominal_atomic_percent": {"Ga": 4.67, "Nb": 18.04, "O": 68.9, "Ti": 8.4}, "how_its_cells_were_made": "The learned potential PET-MAD-S 1.6 cooled 6 melts of about 100 atoms (starting temperature 3400 to 3900 K) at 75 to 87 K/ps, with its pressure corrected to DFT's, to 45% of their starting temperature, and then to 300 K in a few ps. VASP, in r²SCAN+rVV10 without spin, then relaxed each glass's atoms and volume at 0 K. Springs kept the hot anions from pairing. So fast a quench leaves more disorder than a real glass has, and the composition may really crystallise or unmix.", "cell": "Number 1 of 6. One cell's values scatter about the glass's.", "atoms_in_the_cell": {"Ga": 4, "Nb": 18, "O": 69, "Ti": 9}, "structure": {"method": "A learned potential's quench, last relaxed in r²SCAN+rVV10 by our DFT code.", "cubic_cell_side_angstrom": 11.068, "positions_angstrom": {"Ga": [[0.72, 3.8, 0.6], [5.43, 6.08, 3.68], [8.42, 5.12, 7.01], [10.24, 0.23, 2.73]], "Nb": [[3.31, 1.59, 1.2], [1.34, 8.33, 5.41], [7.63, 9.04, 3.04], [5.84, 2.91, 2.04], [5.14, 8.3, 1.08], [4.88, 9.34, 8.59], [6.99, 10.85, 10.72], [3.24, 3.18, 5.91], [2.71, 6.77, 8.36], [8.83, 2.09, 0.35], [1.74, 9.79, 2.02], [5.51, 5.41, 10.35], [10.02, 9.25, 8.11], [10.1, 6.42, 4.18], [6.84, 2.75, 4.98], [5.55, 5.81, 7.03], [0.74, 0.35, 10.54], [0.3, 4.14, 8.18]], "O": [[2.37, 9.06, 3.89], [3.62, 2.07, 10.4], [0.18, 9.74, 9.87], [10.84, 4.59, 3.51], [3.17, 8.75, 8.9], [7.13, 6.18, 11.06], [5.29, 1.28, 1.13], [6.63, 9.51, 4.69], [5.82, 6.77, 5.36], [10.38, 1.56, 10.3], [10.65, 0.05, 7.62], [3.68, 6.02, 3.3], [7.53, 6.72, 7.2], [7.7, 3.24, 1.53], [4.75, 2.78, 5.1], [6.59, 9.74, 1.5], [0.78, 2.6, 7.24], [5.33, 0.12, 9.56], [4.33, 10.83, 7.41], [2.24, 1.46, 5.57], [9.5, 4.35, 8.2], [1.68, 4.95, 1.58], [2.62, 7.46, 6.45], [10.28, 6.38, 0.32], [8.79, 5.63, 2.74], [6.74, 1.17, 6.06], [0.95, 8.34, 1.23], [1.35, 5.52, 7.54], [0.08, 10.75, 1.17], [3.65, 9.08, 1.67], [3.82, 3.06, 2.21], [2.42, 10.81, 0.35], [0.71, 10.71, 3.54], [6.22, 4.94, 8.67], [7.45, 1.73, 10.24], [8.71, 8.08, 1.7], [0.91, 3.99, 9.86], [0.29, 8.42, 7.21], [9.94, 3.81, 0.82], [3.72, 2.54, 7.71], [5.75, 8.98, 10.35], [1.07, 6.6, 4.18], [2.9, 0.45, 2.72], [4.0, 4.95, 6.55], [3.66, 5.51, 9.29], [4.51, 6.76, 0.29], [9.74, 7.88, 9.34], [9.92, 1.95, 2.37], [6.07, 7.47, 2.59], [5.46, 3.96, 0.31], [1.68, 10.22, 6.07], [1.97, 0.61, 8.83], [8.87, 10.32, 3.37], [4.87, 7.29, 8.02], [6.47, 1.75, 3.4], [4.36, 10.87, 4.79], [1.45, 2.09, 0.74], [8.42, 0.37, 0.96], [8.13, 10.16, 9.59], [6.17, 9.23, 7.11], [8.74, 9.12, 6.74], [8.55, 3.15, 4.42], [10.6, 8.21, 4.77], [8.25, 7.59, 4.34], [6.9, 4.29, 6.27], [6.08, 4.34, 3.46], [9.69, 5.65, 5.74], [2.17, 3.99, 4.63], [1.4, 7.06, 9.7]], "Ti": [[3.85, 1.22, 8.88], [8.65, 6.41, 1.05], [1.14, 0.71, 7.15], [2.08, 5.26, 3.29], [2.58, 11.02, 4.53], [0.08, 7.8, 10.62], [7.42, 8.14, 5.97], [9.46, 3.71, 2.81], [5.69, 10.72, 5.95]]}}, "density": {"method": "The volume that VASP's r²SCAN+rVV10 gave after the learned potential's quench.", "known_error": "It was 4% from the measured density (root mean square) in 45 oxide glasses and dense films.", "g_per_cm3": 4.27}, "thermal_conductivity": {"method": "Calculated by the harmonic theory of Allen and Feldman, in r²SCAN+rVV10 without spin, by our plane-wave PAW DFT code. That relaxed the cell's atoms again at its volume, to 0.003 eV/Å, and found its force constants by perturbation theory, at 500 eV and Γ. They were interpolated to 4×4×4 wavevectors, with the long-ranged forces of the Born charges. A mode's diffusivity sums its couplings to the others by the heat flux, and we gave that sum's delta function a Gaussian's standard deviation of 1.1 meV, which is four spacings of the lower half of the modes. The modes have Bose–Einstein statistics, and the structure is frozen at every temperature. Anharmonicity, the long free paths of sound waves, any electrons' heat and a film's interfaces are left out.", "known_error": "It usually reads low, and it failed its check on films. For about 55 bulk oxide glasses at room temperature, it gave a median 0.8 of the measured value, and 0.65 to 1.1 for eight in ten. About a quarter of those were measured as diffusivities, which we multiplied by our own heat capacities. For 19 oxide and nitride films the median was 0.8 too, but that range was 0.5 to 1.6, and it predicted the changes between one laboratory's films no better than assuming none. In–Zn and In–Ga–Zn oxides read 0.45 to 0.75, and no oxide of Hf or Zr could be checked. Other temperatures are nearly unchecked, and the cold values can be much lower still, as Si₃N₄'s was at 100 K.", "at_300_k_w_per_m_k": 0.808, "along_x_y_and_z_at_300_k_w_per_m_k": [0.819, 0.768, 0.837], "by_temperature_w_per_m_k": {"100 K": 0.399, "150 K": 0.554, "200 K": 0.666, "250 K": 0.748, "300 K": 0.808, "400 K": 0.887, "500 K": 0.933, "600 K": 0.961}}, "dielectric_response": {"method": "Perturbation theory in r²SCAN+rVV10 by our DFT code, on a shifted 2×2×2 mesh, with the ions' part from the harmonic modes at Γ. One soft mode can dominate that part in a cell.", "known_error": "These weren't themselves checked against measurements. In 356 oxide cells both constants were a median 2% above those of a method in VASP, whose static constant erred by about 25% against measured oxides. That one was 1.6 to 1.8 times too high for five of nine films with much La or Zr, and only 0.4 to 0.6 of the four highest measured constants, those of Nb₂O₅, SrTa₂O₆, LaLuO₃ and a bismuth borate.", "electronic_dielectric_constant": 4.58, "static_dielectric_constant": 20.4, "mean_born_charges_e": {"Ga": 3.49, "Nb": 6.06, "O": -2.46, "Ti": 5.16}}, "run_times": ["r²SCAN+rVV10 relaxation, perturbation theory with a field and Allen–Feldman sums in our DFT code (100 atoms): 672 s on 16 vCPUs (AMD EPYC)."]}